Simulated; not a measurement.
{"material": "Hf₃Rh₅ on AlGaAs₂(001)", "family": "metallic compounds on III–V and II–VI semiconductors", "design": {"semiconductor": "AlGaAs2", "face": "(001)", "contact": "Hf3Rh5"}, "name": "Hf₃Rh₅ on AlGaAs₂(001)", "semiconductor": "AlGaAs2", "semiconductor_face": "(001)", "contact": "Hf3Rh5", "contact_structure": "relaxed from COD 1523697", "contact_space_group": "Pbam", "spin": "none, so any magnetic order is left out", "terminating_element": null, "segregated_element": null, "method": "Periodic cells of alternating semiconductor and contact, each with two interfaces and its own orientation of the contact, which takes the strain. The learned potential PET-MAD chose each cell's endings and arrangement. Our DFT code then relaxed all but the semiconductor's middle in r²SCAN (PAW, 480 eV). A barrier joins r²SCAN's Fermi level to the bulk's HSE06 band edges through the electrostatic potential in that middle, with spin–orbit coupling in the valence edge. It and the interface energy are means of the cell's two interfaces. The interface energy is against the bulk semiconductor and the strained contact, whose strain energy is the learned potential's, at the chemical potentials given, which are in the middle of any range that is left free, and against the pure element for any added atoms. That with no reservoir has each cell at the potentials that favour it least, of those that the two crystals allow with the difference between the two mixed elements held as given. A relaxation has settled once its forces are under 0.12 eV/Å and the next step promises under 0.03 eV, or once they are under 0.35 eV/Å and two steps have gained under 0.03 eV.", "check_against_measurements": {"summary": "This method failed its comparison with measurements on such contacts. Against 47 published barriers of cleanly laid contacts on III–V crystals, nearly all pure metals and two on an antimony-covered face, it was 0.30 eV off (root mean square), and 0.19 eV too low on average. The difference between two contacts on one crystal was 0.22 eV off, which is worse than the 0.17 eV of predicting none, though the difference between two semiconductors under one metal did beat that. These compounds, the ordered alloys and interface energies are unchecked. So these values are this method's, and aren't known to be a real contact's.", "properties": {}}, "notes": ["arsenic's chemical potential is against its layers as r²SCAN relaxed them, which lie much further apart than in grey arsenic", "every interface is clean and at 0 K; the search lets the outer 3 to 4 Å of each crystal mix, which for a reactive metal can take up most or all of the contact, as that may be only 11 Å thick", "the search is short and can miss the lowest arrangement, and the barriers have no image lowering or band bending", "the k-mesh is shifted to leave out the zone's centre, so states at a band's very edge aren't sampled; a negative barrier means that the Fermi level lies in the band, and its size is rough", "VASP supplied the band edges' small steps from the k-mesh to the true extrema, and the spin–orbit shift", "the two mixed elements' chemical potentials differ as the energies of formation of AlAs and GaAs do, or as nearly as the contact allows", "AlGaAs₂ is an ordered crystal, which stands for the alloy with equal parts", "a parent compound's calculated gap is 0.2 to 0.4 eV too narrow, so this crystal's is probably narrower than the real alloy's"], "caution": "Some of these results are doubtful; see the notes after them.", "electron_barrier_eV": 0.92, "hole_barrier_eV": 0.82, "hse06_band_gap_eV": 1.74, "interface_energy_J_per_m2": 0.9, "interface_energy_with_no_reservoir_J_per_m2": 1.22, "values_are": "means over the cells", "cells_without_a_result": 0, "barrier_standard_error_eV": 0.13, "barrier_standard_error_is": "from the difference between a cell's two interfaces", "chemical_potentials_against_the_elements_eV": {"Al": -0.79, "Ga": -0.45, "As": -0.45, "Hf": -1.26, "Rh": -0.76}, "cells": [{"contact_face": "(010)", "contact_strains_percent": [1.8, -0.2], "area_angstrom2": 96.7, "formula": "Al24As47Ga24Hf35Rh60", "electron_barrier_eV": 1.06, "hole_barrier_eV": 0.68, "interface_energy_J_per_m2": 1.03, "rough_electron_barriers_at_the_semiconductors_upper_and_lower_faces_from_the_field_in_its_middle_eV": [1.13, 0.99], "k_mesh": [6, 2, 1], "largest_force_eV_per_angstrom": 0.117, "relaxation_settled": true, "thickest_mixed_layer_angstrom": 0.1, "contact_atoms": 95, "contact_atoms_over_3.6_angstrom_from_the_semiconductors": 63, "structure_from_the_learned_potential": {"lattice_angstrom": [[4.015, 4.015, 0.0], [-12.044, 12.044, 0.0], [-0.898, 2.963, 38.21]], "species": ["Rh", "Rh", "Rh", "Rh", "Rh", "Rh", "Rh", "Rh", "Hf", "Hf", "Hf", "Hf", "Rh", "Rh", "Rh", "Rh", "Hf", "Hf", "Rh", "Rh", "Rh", "Rh", "As", "Hf", "As", "As", "As", "As", "Al", "Al", "Al", "Al", "Al", "Al", "As", "As", "As", "As", "As", "As", "Ga", "Ga", "Ga", "Ga", "Ga", "Ga", "As", "As", "As", "As", "As", "As", "Al", "Al", "Al", "Al", "Al", "Al", "As", "As", "As", "As", "As", "As", "Ga", "Ga", "Ga", "Ga", "Ga", "Ga", "As", "As", "As", "As", "As", "As", "Al", "Al", "Al", "Al", "Al", "Al", "As", "As", "As", "As", "As", "As", "Ga", "Ga", "Ga", "Ga", "Ga", "Ga", "As", "As", "As", "As", "As", "As", "Al", "Al", "Al", "Al", "Al", "Al", "As", "As", "As", "As", "As", "As", "Ga", "Ga", "Ga", "Ga", "Ga", "Ga", "Rh", "Rh", "Rh", "Rh", "Hf", "Hf", "Hf", "Hf", "Rh", "Rh", "Rh", "Rh", "Rh", "Rh", "Rh", "Rh", "Hf", "Hf", "Hf", "Hf", "Rh", "Rh", "Rh", "Rh", "Hf", "Hf", "Hf", "Hf", "Rh", "Rh", "Rh", "Rh", "Rh", "Rh", "Rh", "Rh", "Hf", "Hf", "Hf", "Hf", "Rh", "Rh", "Rh", "Rh", "Rh", "Rh", "Rh", "Rh", "Hf", "Hf", "Hf", "Hf", "Rh", "Rh", "Rh", "Rh", "Hf", "Hf", "Hf", "Hf", "Rh", "Rh", "Rh", "Rh", "Rh", "Rh", "Rh", "Rh", "Hf", "Hf", "Hf", "Hf"], "cartesian_positions_angstrom": [[0.918, 1.061, -14.999], [-8.146, 10.039, -14.929], [3.017, 3.206, -15.003], [-2.056, 4.055, -14.908], [-5.053, 7.078, -14.861], [-6.125, 12.061, -14.954], [-2.937, 9.156, -14.826], [-0.102, 6.026, -14.806], [-0.488, 8.337, -13.68], [-3.777, 11.619, -13.675], [2.29, 5.639, -13.714], [-6.575, 14.391, -13.686], [-2.503, 6.31, -13.215], [0.205, 3.734, -13.235], [-6.059, 10.06, -13.143], [-8.106, 12.079, -13.11], [-9.826, 14.05, -12.956], [-4.116, 8.394, -12.73], [0.011, 0.135, -12.482], [-5.828, 6.129, -12.268], [-2.286, 3.731, -12.083], [-8.535, 9.681, -11.913], [-6.187, 12.003, -11.616], [-0.284, 5.8, -11.5], [-6.543, 8.29, -11.267], [-9.871, 11.974, -11.237], [1.861, 4.021, -11.198], [-1.975, 7.847, -11.127], [-3.557, 5.499, -10.998], [-1.868, 2.433, -10.062], [-6.173, 10.223, -9.842], [-9.888, 9.976, -9.819], [-2.145, 10.084, -9.827], [-9.991, 14.027, -9.786], [0.001, 5.997, -8.726], [-4.061, 5.983, -8.59], [-7.942, 14.042, -8.485], [-4.138, 10.077, -8.488], [0.004, 2.024, -8.507], [-8.031, 10.076, -8.298], [-0.012, 7.947, -7.219], [0.026, 4.096, -7.162], [-3.99, 8.001, -7.139], [-0.025, 0.023, -7.086], [-3.992, 12.027, -6.998], [-8.038, 12.109, -6.978], [-6.011, 12.048, -5.62], [-10.069, 12.061, -5.645], [-1.989, 8.02, -5.708], [-5.976, 8.014, -5.662], [1.994, 4.014, -5.671], [-2.012, 4.019, -5.728], [-6.022, 10.037, -4.256], [-10.037, 10.037, -4.256], [-2.007, 6.022, -4.256], [-6.022, 6.022, -4.256], [2.007, 2.007, -4.256], [-2.007, 2.007, -4.256], [-4.015, 10.037, -2.844], [-8.029, 10.037, -2.844], [0.0, 6.022, -2.844], [-4.015, 6.022, -2.844], [-8.029, 14.051, -2.844], [0.0, 2.007, -2.844], [-8.029, 8.029, -1.422], [-8.029, 12.044, -1.422], [-4.015, 4.015, -1.422], [-4.015, 8.029, -1.422], [0.0, 0.0, -1.422], [0.0, 4.015, -1.422], [-6.022, 12.044, 0.0], [-10.037, 12.044, 0.0], [-2.007, 8.029, 0.0], [-6.022, 8.029, 0.0], [2.007, 4.015, 0.0], [-2.007, 4.015, 0.0], [-6.022, 10.037, 1.411], [-10.037, 10.037, 1.411], [-2.007, 6.022, 1.411], [-6.022, 6.022, 1.411], [2.007, 2.007, 1.411], [-2.007, 2.007, 1.411], [-4.015, 10.037, 2.822], [-8.029, 10.037, 2.822], [0.0, 6.022, 2.822], [-4.015, 6.022, 2.822], [-8.029, 14.051, 2.822], [0.0, 2.007, 2.822], [-8.029, 8.029, 4.245], [-8.029, 12.044, 4.245], [-4.015, 4.015, 4.245], [-4.015, 8.029, 4.245], [0.0, 0.0, 4.245], [0.0, 4.015, 4.245], [-6.0, 11.992, 5.652], [-10.04, 12.039, 5.688], [-2.006, 8.031, 5.696], [-6.038, 8.111, 5.681], [1.985, 4.059, 5.654], [-1.989, 3.928, 5.68], [1.884, 2.071, 7.03], [-9.934, 9.962, 7.031], [-1.862, 5.944, 7.035], [-2.149, 10.116, 7.044], [-5.947, 10.082, 7.208], [1.931, 5.971, 7.21], [-4.011, 5.991, 8.176], [-8.045, 14.016, 8.29], [-7.995, 10.177, 8.532], [-0.045, 1.839, 8.549], [-0.038, 5.961, 8.703], [-3.981, 10.08, 8.708], [-7.514, 8.299, 10.04], [-0.461, 3.72, 10.049], [-0.94, 8.921, 10.13], [-3.077, 7.064, 10.118], [-9.069, 12.814, 10.115], [-10.978, 11.167, 10.122], [-8.658, 10.477, 10.95], [0.629, 1.429, 10.95], [-5.486, 7.418, 11.183], [-2.571, 4.514, 11.18], [-3.61, 9.571, 11.402], [-0.409, 6.414, 11.403], [-6.469, 12.379, 11.481], [2.471, 3.568, 11.48], [-6.063, 9.972, 12.459], [0.069, 4.003, 12.483], [-8.954, 13.061, 12.536], [-4.035, 12.006, 12.544], [-1.932, 2.011, 12.52], [-2.971, 7.029, 12.578], [-6.999, 15.025, 12.609], [-1.006, 9.006, 12.631], [0.57, 1.502, 13.645], [-8.488, 10.532, 13.655], [-5.474, 7.526, 13.705], [-2.459, 4.543, 13.696], [-6.575, 12.444, 14.051], [2.489, 3.403, 14.04], [-3.582, 9.438, 14.09], [-0.563, 6.44, 14.082], [-4.346, 11.67, 15.275], [-7.342, 14.673, 15.29], [1.682, 5.642, 15.193], [-1.334, 8.674, 15.278], [-6.363, 9.681, 15.266], [-9.353, 12.669, 15.269], [-0.301, 3.641, 15.265], [-3.323, 6.685, 15.308], [-6.138, 6.889, 16.426], [-9.136, 9.877, 16.414], [-0.116, 0.851, 16.382], [-3.104, 3.85, 16.393], [-4.261, 8.778, 16.844], [-7.256, 11.755, 16.857], [1.777, 2.724, 16.831], [-1.221, 5.741, 16.82], [-4.766, 11.262, 17.885], [-7.792, 14.232, 17.874], [1.251, 5.209, 17.821], [-1.784, 8.227, 17.865], [-6.771, 9.25, 18.064], [-9.794, 12.226, 18.048], [-0.767, 3.195, 18.028], [-3.79, 6.217, 18.038], [-6.262, 6.756, 19.096], [-9.255, 9.752, 19.105], [-0.227, 0.714, 19.068], [-3.263, 3.747, 19.058], [-4.137, 8.908, 19.519], [-7.109, 11.875, 19.538], [1.899, 2.86, 19.506], [-1.108, 5.873, 19.485], [-6.356, 9.647, 20.685], [-9.332, 12.693, 20.644], [-0.35, 3.634, 20.595], [-3.33, 6.678, 20.617], [-4.353, 11.659, 20.694], [-7.334, 14.691, 20.624], [1.664, 5.637, 20.595], [-1.339, 8.671, 20.642], [-5.542, 7.397, 21.825], [-8.592, 10.435, 21.849], [0.45, 1.395, 21.81], [-2.599, 4.468, 21.783], [-3.469, 9.532, 22.276], [-6.455, 12.507, 22.346], [2.515, 3.538, 22.296], [-0.457, 6.53, 22.244]]}, "structure_relaxed_in_r2scan": {"lattice_angstrom": [[4.015, 4.015, 0.0], [-12.044, 12.044, 0.0], [-0.915, 2.934, 38.202]], "species": ["Rh", "Rh", "Rh", "Rh", "Rh", "Rh", "Rh", "Rh", "Hf", "Hf", "Hf", "Hf", "Rh", "Rh", "Rh", "Rh", "Hf", "Hf", "Rh", "Rh", "Rh", "Rh", "As", "Hf", "As", "As", "As", "As", "Al", "Al", "Al", "Al", "Al", "Al", "As", "As", "As", "As", "As", "As", "Ga", "Ga", "Ga", "Ga", "Ga", "Ga", "As", "As", "As", "As", "As", "As", "Al", "Al", "Al", "Al", "Al", "Al", "As", "As", "As", "As", "As", "As", "Ga", "Ga", "Ga", "Ga", "Ga", "Ga", "As", "As", "As", "As", "As", "As", "Al", "Al", "Al", "Al", "Al", "Al", "As", "As", "As", "As", "As", "As", "Ga", "Ga", "Ga", "Ga", "Ga", "Ga", "As", "As", "As", "As", "As", "As", "Al", "Al", "Al", "Al", "Al", "Al", "As", "As", "As", "As", "As", "As", "Ga", "Ga", "Ga", "Ga", "Ga", "Ga", "Rh", "Rh", "Rh", "Rh", "Hf", "Hf", "Hf", "Hf", "Rh", "Rh", "Rh", "Rh", "Rh", "Rh", "Rh", "Rh", "Hf", "Hf", "Hf", "Hf", "Rh", "Rh", "Rh", "Rh", "Hf", "Hf", "Hf", "Hf", "Rh", "Rh", "Rh", "Rh", "Rh", "Rh", "Rh", "Rh", "Hf", "Hf", "Hf", "Hf", "Rh", "Rh", "Rh", "Rh", "Rh", "Rh", "Rh", "Rh", "Hf", "Hf", "Hf", "Hf", "Rh", "Rh", "Rh", "Rh", "Hf", "Hf", "Hf", "Hf", "Rh", "Rh", "Rh", "Rh", "Rh", "Rh", "Rh", "Rh", "Hf", "Hf", "Hf", "Hf"], "cartesian_positions_angstrom": [[0.908, 1.1, -15.025], [-8.15, 10.042, -14.936], [2.97, 3.223, -14.975], [-2.035, 4.094, -14.896], [-5.044, 7.07, -14.857], [-6.145, 12.041, -14.909], [-2.957, 9.129, -14.805], [-0.061, 6.08, -14.813], [-0.445, 8.405, -13.672], [-3.787, 11.627, -13.691], [2.316, 5.693, -13.716], [-6.563, 14.397, -13.707], [-2.42, 6.383, -13.236], [0.294, 3.765, -13.239], [-6.078, 10.024, -13.129], [-8.112, 12.084, -13.074], [-9.824, 13.978, -12.932], [-4.156, 8.364, -12.709], [0.029, 0.128, -12.543], [-5.908, 6.14, -12.244], [-2.243, 3.78, -12.086], [-8.538, 9.713, -11.904], [-6.154, 11.984, -11.616], [-0.282, 5.803, -11.546], [-6.598, 8.276, -11.234], [-9.967, 11.961, -11.159], [1.915, 3.986, -11.207], [-1.984, 7.856, -11.112], [-3.598, 5.525, -11.037], [-1.85, 2.398, -10.092], [-6.174, 10.22, -9.833], [-9.89, 9.967, -9.794], [-2.167, 10.105, -9.801], [-9.985, 14.017, -9.764], [0.014, 5.989, -8.74], [-4.066, 5.98, -8.607], [-7.943, 14.032, -8.471], [-4.151, 10.069, -8.468], [-0.004, 2.016, -8.511], [-8.026, 10.066, -8.283], [-0.015, 7.945, -7.23], [0.027, 4.09, -7.17], [-3.994, 7.986, -7.139], [-0.024, 0.022, -7.082], [-3.991, 12.02, -6.984], [-8.045, 12.1, -6.968], [-6.015, 12.049, -5.617], [-10.076, 12.061, -5.639], [-1.987, 8.018, -5.71], [-5.972, 8.01, -5.655], [1.99, 4.01, -5.674], [-2.016, 4.019, -5.734], [-6.022, 10.037, -4.256], [-10.037, 10.037, -4.256], [-2.007, 6.022, -4.256], [-6.022, 6.022, -4.256], [2.007, 2.007, -4.256], [-2.007, 2.007, -4.256], [-4.015, 10.037, -2.844], [-8.029, 10.037, -2.844], [0.0, 6.022, -2.844], [-4.015, 6.022, -2.844], [-8.029, 14.051, -2.844], [0.0, 2.007, -2.844], [-8.029, 8.029, -1.422], [-8.029, 12.044, -1.422], [-4.015, 4.015, -1.422], [-4.015, 8.029, -1.422], [0.0, 0.0, -1.422], [0.0, 4.015, -1.422], [-6.022, 12.044, 0.0], [-10.037, 12.044, 0.0], [-2.007, 8.029, 0.0], [-6.022, 8.029, 0.0], [2.007, 4.015, 0.0], [-2.007, 4.015, 0.0], [-6.022, 10.037, 1.411], [-10.037, 10.037, 1.411], [-2.007, 6.022, 1.411], [-6.022, 6.022, 1.411], [2.007, 2.007, 1.411], [-2.007, 2.007, 1.411], [-4.015, 10.037, 2.822], [-8.029, 10.037, 2.822], [0.0, 6.022, 2.822], [-4.015, 6.022, 2.822], [-8.029, 14.051, 2.822], [0.0, 2.007, 2.822], [-8.029, 8.029, 4.245], [-8.029, 12.044, 4.245], [-4.015, 4.015, 4.245], [-4.015, 8.029, 4.245], [0.0, 0.0, 4.245], [0.0, 4.015, 4.245], [-6.005, 11.995, 5.637], [-10.039, 12.042, 5.685], [-2.007, 8.034, 5.691], [-6.031, 8.114, 5.675], [1.987, 4.06, 5.643], [-1.989, 3.931, 5.672], [1.892, 2.076, 7.029], [-9.946, 9.961, 7.022], [-1.865, 5.945, 7.031], [-2.126, 10.121, 7.047], [-5.94, 10.09, 7.204], [1.934, 5.971, 7.202], [-3.995, 5.959, 8.178], [-8.044, 14.026, 8.298], [-8.009, 10.173, 8.509], [-0.034, 1.86, 8.534], [-0.042, 5.966, 8.693], [-3.961, 10.11, 8.69], [-7.436, 8.416, 10.094], [-0.477, 3.69, 10.054], [-0.969, 8.981, 10.165], [-3.091, 7.072, 10.094], [-9.086, 12.815, 10.104], [-10.982, 11.16, 10.135], [-8.694, 10.484, 10.962], [0.631, 1.416, 10.961], [-5.5, 7.393, 11.181], [-2.572, 4.496, 11.156], [-3.68, 9.584, 11.362], [-0.39, 6.406, 11.387], [-6.47, 12.37, 11.487], [2.474, 3.567, 11.501], [-6.076, 9.97, 12.44], [0.055, 3.977, 12.472], [-8.973, 13.045, 12.52], [-4.032, 12.013, 12.556], [-1.94, 1.993, 12.514], [-3.0, 7.023, 12.52], [-7.015, 15.009, 12.616], [-1.005, 8.975, 12.655], [0.563, 1.487, 13.674], [-8.495, 10.526, 13.678], [-5.484, 7.519, 13.711], [-2.476, 4.54, 13.696], [-6.592, 12.446, 14.063], [2.483, 3.392, 14.057], [-3.579, 9.426, 14.072], [-0.585, 6.422, 14.063], [-4.358, 11.65, 15.264], [-7.328, 14.688, 15.317], [1.657, 5.635, 15.19], [-1.338, 8.662, 15.292], [-6.372, 9.662, 15.274], [-9.339, 12.677, 15.267], [-0.33, 3.623, 15.252], [-3.345, 6.666, 15.28], [-6.127, 6.9, 16.431], [-9.114, 9.876, 16.434], [-0.115, 0.872, 16.401], [-3.089, 3.862, 16.405], [-4.243, 8.783, 16.826], [-7.233, 11.765, 16.846], [1.783, 2.744, 16.822], [-1.218, 5.752, 16.802], [-4.745, 11.271, 17.881], [-7.781, 14.244, 17.878], [1.264, 5.228, 17.815], [-1.762, 8.237, 17.87], [-6.76, 9.265, 18.071], [-9.776, 12.247, 18.04], [-0.748, 3.205, 18.036], [-3.77, 6.231, 18.033], [-6.241, 6.78, 19.09], [-9.249, 9.77, 19.109], [-0.208, 0.711, 19.079], [-3.239, 3.762, 19.062], [-4.125, 8.932, 19.495], [-7.097, 11.885, 19.519], [1.912, 2.87, 19.491], [-1.087, 5.888, 19.463], [-6.361, 9.638, 20.684], [-9.336, 12.686, 20.632], [-0.357, 3.624, 20.587], [-3.311, 6.701, 20.594], [-4.356, 11.644, 20.697], [-7.341, 14.677, 20.641], [1.65, 5.636, 20.605], [-1.327, 8.692, 20.622], [-5.536, 7.389, 21.829], [-8.623, 10.387, 21.847], [0.407, 1.362, 21.811], [-2.612, 4.487, 21.779], [-3.452, 9.525, 22.25], [-6.486, 12.472, 22.325], [2.486, 3.513, 22.295], [-0.47, 6.554, 22.213]]}}, {"contact_face": "(110)", "contact_strains_percent": [-1.2, -5.9], "area_angstrom2": 96.7, "formula": "Al25As54Ga24Hf32Rh59", "electron_barrier_eV": 0.96, "hole_barrier_eV": 0.78, "interface_energy_J_per_m2": 0.75, "rough_electron_barriers_at_the_semiconductors_upper_and_lower_faces_from_the_field_in_its_middle_eV": [1.31, 0.6], "k_mesh": [4, 2, 1], "largest_force_eV_per_angstrom": 0.064, "relaxation_settled": true, "thickest_mixed_layer_angstrom": 0.0, "contact_atoms": 91, "contact_atoms_over_3.6_angstrom_from_the_semiconductors": 54, "structure_from_the_learned_potential": {"lattice_angstrom": [[8.029, 0.0, 0.0], [0.0, 12.044, 0.0], [3.999, 5.197, 38.812]], "species": ["Rh", "Rh", "Rh", "Rh", "Hf", "Hf", "Rh", "Rh", "Rh", "Rh", "Hf", "Hf", "Rh", "Rh", "Rh", "Rh", "Hf", "Hf", "Rh", "Rh", "Rh", "Rh", "As", "As", "As", "As", "Al", "As", "As", "Al", "Al", "Al", "Al", "Al", "Al", "As", "As", "As", "As", "As", "As", "Ga", "Ga", "Ga", "Ga", "Ga", "Ga", "As", "As", "As", "As", "As", "As", "Al", "Al", "Al", "Al", "Al", "Al", "As", "As", "As", "As", "As", "As", "Ga", "Ga", "Ga", "Ga", "Ga", "Ga", "As", "As", "As", "As", "As", "As", "Al", "Al", "Al", "Al", "Al", "Al", "As", "As", "As", "As", "As", "As", "Ga", "Ga", "Ga", "Ga", "Ga", "Ga", "As", "As", "As", "As", "As", "As", "Al", "Al", "Al", "Al", "Al", "Al", "As", "As", "As", "As", "As", "As", "Ga", "Ga", "Ga", "Ga", "Ga", "Ga", "As", "As", "As", "As", "As", "As", "Rh", "Rh", "Rh", "Hf", "Hf", "Rh", "Rh", "Rh", "Rh", "Hf", "Hf", "Rh", "Rh", "Rh", "Rh", "Hf", "Hf", "Rh", "Rh", "Rh", "Rh", "Hf", "Hf", "Rh", "Rh", "Rh", "Rh", "Hf", "Hf", "Hf", "Hf", "Rh", "Rh", "Rh", "Rh", "Hf", "Hf", "Rh", "Rh", "Rh", "Rh", "Hf", "Hf", "Rh", "Rh", "Rh", "Rh", "Hf", "Hf", "Rh", "Rh", "Rh", "Rh", "Hf", "Hf", "Rh", "Rh", "Rh", "Rh", "Hf", "Hf", "Hf", "Hf", "Rh", "Rh", "Rh", "Rh", "Hf", "Hf"], "cartesian_positions_angstrom": [[0.014, 3.954, -15.266], [4.028, 3.95, -15.255], [6.038, 8.379, -15.255], [2.021, 8.379, -15.256], [4.031, 9.962, -14.454], [8.045, 9.94, -14.434], [2.028, 11.672, -14.405], [6.033, 11.674, -14.404], [6.044, 5.758, -14.324], [2.013, 5.759, -14.324], [0.015, 1.479, -14.211], [4.029, 1.456, -14.168], [6.031, 3.107, -13.466], [2.024, 3.109, -13.466], [4.031, 7.503, -13.354], [0.016, 7.482, -13.238], [4.026, 4.831, -12.763], [8.04, 4.804, -12.753], [6.027, 9.478, -12.593], [2.033, 9.476, -12.595], [0.019, 11.54, -12.325], [4.033, 11.46, -12.227], [6.026, 0.874, -12.035], [2.039, 0.877, -12.036], [2.083, 7.182, -11.978], [5.979, 7.182, -11.98], [0.017, 9.259, -11.292], [2.024, 3.908, -11.089], [6.025, 3.908, -11.09], [5.694, 10.464, -10.423], [2.353, 10.48, -10.435], [2.02, 5.972, -9.839], [6.018, 5.972, -9.84], [2.023, 1.921, -9.778], [6.016, 1.921, -9.779], [-0.011, 10.099, -8.856], [4.012, 10.095, -8.621], [0.004, 6.094, -8.481], [4.019, 6.087, -8.459], [0.005, 1.956, -8.437], [4.02, 1.942, -8.406], [-0.006, 8.186, -7.176], [8.034, 11.978, -7.112], [4.01, 8.128, -7.083], [0.005, 4.027, -7.072], [4.018, 11.982, -7.044], [4.02, 4.02, -7.073], [6.039, -0.034, -5.669], [6.026, 4.02, -5.666], [6.04, 8.062, -5.699], [1.998, -0.034, -5.669], [2.012, 4.02, -5.666], [1.982, 8.063, -5.7], [6.022, 10.037, -4.256], [6.022, 2.007, -4.256], [6.022, 6.022, -4.256], [2.007, 10.037, -4.256], [2.007, 2.007, -4.256], [2.007, 6.022, -4.256], [0.0, 10.037, -2.844], [0.0, 2.007, -2.844], [0.0, 6.022, -2.844], [4.015, 10.037, -2.844], [4.015, 2.007, -2.844], [4.015, 6.022, -2.844], [0.0, 0.0, -1.422], [8.029, 4.015, -1.422], [8.029, 8.029, -1.422], [4.015, 12.044, -1.422], [4.015, 4.015, -1.422], [4.015, 8.029, -1.422], [6.022, 0.0, 0.0], [6.022, 4.015, 0.0], [6.022, 8.029, 0.0], [2.007, 0.0, 0.0], [2.007, 4.015, 0.0], [2.007, 8.029, 0.0], [6.022, 10.037, 1.411], [6.022, 2.007, 1.411], [6.022, 6.022, 1.411], [2.007, 10.037, 1.411], [2.007, 2.007, 1.411], [2.007, 6.022, 1.411], [0.0, 10.037, 2.822], [0.0, 2.007, 2.822], [0.0, 6.022, 2.822], [4.015, 10.037, 2.822], [4.015, 2.007, 2.822], [4.015, 6.022, 2.822], [0.0, 0.0, 4.245], [8.029, 4.015, 4.245], [8.029, 8.029, 4.245], [4.015, 12.044, 4.245], [4.015, 4.015, 4.245], [4.015, 8.029, 4.245], [6.02, 0.061, 5.664], [6.019, 4.039, 5.697], [6.022, 7.952, 5.656], [2.01, 0.061, 5.664], [2.011, 4.039, 5.697], [2.008, 7.952, 5.656], [2.011, 10.022, 6.904], [6.021, 10.021, 6.904], [6.017, 2.06, 7.132], [2.015, 2.061, 7.133], [6.021, 5.996, 7.226], [2.005, 5.996, 7.226], [8.03, 9.955, 8.273], [4.015, 9.925, 8.285], [8.03, 1.958, 8.54], [4.012, 5.736, 8.641], [8.027, 5.764, 8.652], [4.016, 1.957, 8.599], [8.028, 7.953, 9.644], [4.015, 7.913, 9.645], [8.032, 11.846, 9.718], [4.016, 11.811, 9.738], [8.028, 2.611, 10.916], [4.016, 2.539, 10.998], [2.012, 8.598, 11.064], [6.01, 8.602, 11.064], [2.324, 0.015, 11.618], [5.699, 0.017, 11.62], [2.008, 4.784, 11.784], [6.019, 4.786, 11.787], [8.027, 0.265, 12.081], [2.0, 2.341, 12.387], [6.029, 2.343, 12.388], [0.002, 6.931, 12.451], [4.009, 6.919, 12.447], [8.029, 4.216, 13.099], [4.012, 4.199, 13.111], [2.009, 8.495, 13.429], [6.016, 8.483, 13.427], [8.021, 10.172, 13.894], [4.022, 10.194, 13.881], [2.013, 5.928, 14.119], [6.014, 5.923, 14.121], [2.002, 11.957, 14.067], [6.027, 11.974, 14.076], [4.01, 1.683, 14.172], [0.005, 1.774, 14.317], [5.994, 3.294, 15.045], [2.035, 3.3, 15.047], [8.028, 7.694, 15.097], [4.014, 7.719, 15.095], [4.015, 4.982, 15.729], [8.028, 4.976, 15.727], [2.001, 9.734, 15.841], [6.023, 9.735, 15.837], [4.014, 11.641, 16.148], [8.029, 11.683, 16.196], [2.032, 1.131, 16.715], [5.996, 1.135, 16.716], [2.007, 7.204, 16.74], [6.02, 7.204, 16.741], [4.012, 2.686, 17.133], [8.029, 2.663, 17.134], [2.005, 4.649, 17.553], [6.023, 4.648, 17.552], [4.013, 9.424, 17.7], [8.028, 9.429, 17.697], [4.013, 6.649, 18.308], [8.028, 6.649, 18.305], [2.011, 11.093, 18.396], [6.014, 11.093, 18.395], [4.014, 0.62, 19.237], [8.028, 0.62, 19.222], [2.008, 2.408, 19.288], [6.02, 2.409, 19.288], [2.006, 8.446, 19.306], [6.02, 8.446, 19.306], [4.014, 4.208, 19.368], [8.029, 4.206, 19.364], [2.005, 5.797, 20.204], [6.022, 5.797, 20.203], [4.014, 10.226, 20.315], [8.028, 10.228, 20.303], [4.014, 7.462, 20.9], [8.029, 7.462, 20.894], [2.006, 0.176, 21.049], [6.019, 0.176, 21.049], [4.014, 2.144, 21.45], [8.029, 2.143, 21.444], [2.006, 3.677, 21.862], [6.021, 3.677, 21.862], [2.003, 9.672, 21.908], [6.025, 9.672, 21.908], [4.013, 5.203, 22.34], [8.028, 5.208, 22.345], [2.0, 7.148, 22.774], [6.026, 7.148, 22.774], [4.014, 11.902, 22.88], [8.028, 11.9, 22.875]]}, "structure_relaxed_in_r2scan": {"lattice_angstrom": [[8.029, 0.0, 0.0], [0.0, 12.044, 0.0], [4.003, 5.15, 38.806]], "species": ["Rh", "Rh", "Rh", "Rh", "Hf", "Hf", "Rh", "Rh", "Rh", "Rh", "Hf", "Hf", "Rh", "Rh", "Rh", "Rh", "Hf", "Hf", "Rh", "Rh", "Rh", "Rh", "As", "As", "As", "As", "Al", "As", "As", "Al", "Al", "Al", "Al", "Al", "Al", "As", "As", "As", "As", "As", "As", "Ga", "Ga", "Ga", "Ga", "Ga", "Ga", "As", "As", "As", "As", "As", "As", "Al", "Al", "Al", "Al", "Al", "Al", "As", "As", "As", "As", "As", "As", "Ga", "Ga", "Ga", "Ga", "Ga", "Ga", "As", "As", "As", "As", "As", "As", "Al", "Al", "Al", "Al", "Al", "Al", "As", "As", "As", "As", "As", "As", "Ga", "Ga", "Ga", "Ga", "Ga", "Ga", "As", "As", "As", "As", "As", "As", "Al", "Al", "Al", "Al", "Al", "Al", "As", "As", "As", "As", "As", "As", "Ga", "Ga", "Ga", "Ga", "Ga", "Ga", "As", "As", "As", "As", "As", "As", "Rh", "Rh", "Rh", "Hf", "Hf", "Rh", "Rh", "Rh", "Rh", "Hf", "Hf", "Rh", "Rh", "Rh", "Rh", "Hf", "Hf", "Rh", "Rh", "Rh", "Rh", "Hf", "Hf", "Rh", "Rh", "Rh", "Rh", "Hf", "Hf", "Hf", "Hf", "Rh", "Rh", "Rh", "Rh", "Hf", "Hf", "Rh", "Rh", "Rh", "Rh", "Hf", "Hf", "Rh", "Rh", "Rh", "Rh", "Hf", "Hf", "Rh", "Rh", "Rh", "Rh", "Hf", "Hf", "Rh", "Rh", "Rh", "Rh", "Hf", "Hf", "Hf", "Hf", "Rh", "Rh", "Rh", "Rh", "Hf", "Hf"], "cartesian_positions_angstrom": [[0.012, 3.962, -15.257], [4.027, 3.958, -15.258], [6.04, 8.382, -15.261], [2.014, 8.381, -15.262], [4.028, 9.977, -14.51], [8.043, 9.969, -14.478], [2.034, 11.693, -14.384], [6.023, 11.692, -14.383], [6.034, 5.769, -14.304], [2.018, 5.769, -14.304], [0.013, 1.499, -14.169], [4.028, 1.474, -14.128], [6.03, 3.104, -13.439], [2.023, 3.105, -13.44], [4.027, 7.546, -13.39], [0.012, 7.522, -13.289], [4.025, 4.825, -12.737], [8.04, 4.819, -12.725], [6.027, 9.491, -12.628], [2.029, 9.489, -12.634], [0.017, 11.529, -12.321], [4.03, 11.435, -12.234], [6.024, 0.84, -12.022], [2.037, 0.844, -12.022], [2.081, 7.192, -11.993], [5.972, 7.193, -11.992], [0.014, 9.28, -11.312], [2.022, 3.93, -11.057], [6.025, 3.929, -11.058], [5.673, 10.461, -10.439], [2.367, 10.481, -10.455], [2.019, 6.0, -9.854], [6.017, 6.0, -9.854], [2.012, 1.935, -9.78], [6.025, 1.934, -9.781], [-0.013, 10.068, -8.847], [4.007, 10.061, -8.624], [0.002, 6.1, -8.48], [4.017, 6.087, -8.462], [0.003, 1.943, -8.427], [4.018, 1.924, -8.414], [-0.007, 8.176, -7.165], [8.032, 11.962, -7.115], [4.009, 8.106, -7.073], [0.002, 4.03, -7.086], [4.017, 11.961, -7.056], [4.017, 4.017, -7.09], [6.037, -0.036, -5.676], [6.023, 4.019, -5.676], [6.037, 8.056, -5.69], [1.997, -0.036, -5.676], [2.01, 4.019, -5.676], [1.982, 8.056, -5.691], [6.022, 10.037, -4.256], [6.022, 2.007, -4.256], [6.022, 6.022, -4.256], [2.007, 10.037, -4.256], [2.007, 2.007, -4.256], [2.007, 6.022, -4.256], [0.0, 10.037, -2.844], [0.0, 2.007, -2.844], [0.0, 6.022, -2.844], [4.015, 10.037, -2.844], [4.015, 2.007, -2.844], [4.015, 6.022, -2.844], [0.0, 0.0, -1.422], [8.029, 4.015, -1.422], [8.029, 8.029, -1.422], [4.015, 12.044, -1.422], [4.015, 4.015, -1.422], [4.015, 8.029, -1.422], [6.022, 0.0, 0.0], [6.022, 4.015, 0.0], [6.022, 8.029, 0.0], [2.007, 0.0, 0.0], [2.007, 4.015, 0.0], [2.007, 8.029, 0.0], [6.022, 10.037, 1.411], [6.022, 2.007, 1.411], [6.022, 6.022, 1.411], [2.007, 10.037, 1.411], [2.007, 2.007, 1.411], [2.007, 6.022, 1.411], [0.0, 10.037, 2.822], [0.0, 2.007, 2.822], [0.0, 6.022, 2.822], [4.015, 10.037, 2.822], [4.015, 2.007, 2.822], [4.015, 6.022, 2.822], [0.0, 0.0, 4.245], [8.029, 4.015, 4.245], [8.029, 8.029, 4.245], [4.015, 12.044, 4.245], [4.015, 4.015, 4.245], [4.015, 8.029, 4.245], [6.018, 0.055, 5.657], [6.017, 4.03, 5.679], [6.02, 7.948, 5.642], [2.012, 0.055, 5.657], [2.013, 4.03, 5.679], [2.009, 7.948, 5.642], [2.01, 10.016, 6.914], [6.021, 10.015, 6.915], [6.011, 2.047, 7.136], [2.021, 2.047, 7.136], [6.023, 5.99, 7.208], [2.006, 5.99, 7.208], [8.03, 9.919, 8.288], [4.015, 9.91, 8.305], [8.03, 1.93, 8.528], [4.015, 5.707, 8.597], [8.029, 5.717, 8.604], [4.016, 1.952, 8.621], [8.03, 7.88, 9.616], [4.014, 7.864, 9.621], [8.032, 11.811, 9.733], [4.016, 11.799, 9.762], [8.031, 2.643, 10.878], [4.016, 2.574, 11.01], [2.01, 8.557, 11.029], [6.021, 8.554, 11.028], [2.339, 0.049, 11.634], [5.693, 0.047, 11.636], [1.999, 4.826, 11.799], [6.033, 4.825, 11.8], [8.03, 0.295, 12.096], [1.968, 2.393, 12.383], [6.064, 2.393, 12.382], [0.001, 6.984, 12.469], [4.016, 6.961, 12.477], [8.031, 4.262, 13.149], [4.016, 4.213, 13.137], [2.014, 8.555, 13.407], [6.018, 8.556, 13.405], [8.031, 10.205, 13.862], [4.016, 10.235, 13.873], [2.019, 5.954, 14.129], [6.012, 5.955, 14.129], [1.975, 11.993, 14.098], [6.058, 11.994, 14.099], [4.016, 1.697, 14.148], [0.001, 1.818, 14.335], [5.99, 3.331, 15.044], [2.042, 3.33, 15.044], [8.03, 7.715, 15.092], [4.016, 7.752, 15.096], [4.016, 5.01, 15.749], [8.03, 4.997, 15.749], [2.003, 9.745, 15.856], [6.029, 9.745, 15.855], [4.016, 11.654, 16.151], [8.03, 11.672, 16.201], [2.031, 1.158, 16.704], [6.001, 1.16, 16.705], [2.008, 7.226, 16.726], [6.023, 7.226, 16.727], [4.016, 2.711, 17.139], [8.031, 2.696, 17.142], [2.008, 4.672, 17.566], [6.023, 4.672, 17.566], [4.016, 9.436, 17.694], [8.03, 9.431, 17.697], [4.016, 6.664, 18.31], [8.03, 6.659, 18.309], [2.008, 11.104, 18.406], [6.023, 11.104, 18.406], [4.016, 0.628, 19.215], [8.03, 0.629, 19.203], [2.01, 2.406, 19.296], [6.021, 2.406, 19.296], [2.009, 8.449, 19.308], [6.023, 8.449, 19.308], [4.016, 4.202, 19.386], [8.031, 4.202, 19.382], [2.008, 5.795, 20.207], [6.023, 5.794, 20.207], [4.016, 10.217, 20.312], [8.03, 10.22, 20.315], [4.016, 7.459, 20.905], [8.03, 7.463, 20.898], [2.012, 0.146, 21.055], [6.02, 0.146, 21.054], [4.016, 2.112, 21.463], [8.03, 2.11, 21.45], [2.008, 3.659, 21.856], [6.024, 3.66, 21.857], [2.009, 9.652, 21.91], [6.022, 9.652, 21.911], [4.016, 5.209, 22.346], [8.031, 5.221, 22.341], [2.006, 7.143, 22.791], [6.026, 7.143, 22.79], [4.015, 11.864, 22.87], [8.03, 11.866, 22.859]]}}, {"contact_face": "(010)", "contact_strains_percent": [6.9, -4.9], "area_angstrom2": 96.7, "formula": "Al24As50Ga24Hf27Rh48", "electron_barrier_eV": 0.74, "hole_barrier_eV": 1.0, "interface_energy_J_per_m2": 0.93, "rough_electron_barriers_at_the_semiconductors_upper_and_lower_faces_from_the_field_in_its_middle_eV": [0.6, 0.87], "k_mesh": [4, 4, 1], "largest_force_eV_per_angstrom": 0.05, "relaxation_settled": true, "thickest_mixed_layer_angstrom": 1.6, "contact_atoms": 75, "contact_atoms_over_3.6_angstrom_from_the_semiconductors": 39, "structure_from_the_learned_potential": {"lattice_angstrom": [[4.015, 8.029, 0.0], [-8.029, 8.029, 0.0], [3.514, -1.458, 35.239]], "species": ["Hf", "Hf", "Hf", "Hf", "Rh", "Rh", "Rh", "Rh", "Rh", "Hf", "Rh", "Rh", "Hf", "Hf", "Rh", "Hf", "Al", "Rh", "Al", "Rh", "Al", "Al", "Rh", "Rh", "As", "Al", "Al", "Rh", "As", "As", "As", "As", "As", "As", "Ga", "Ga", "Ga", "Ga", "Ga", "Ga", "As", "As", "As", "As", "As", "As", "Al", "Al", "Al", "Al", "Al", "Al", "As", "As", "As", "As", "As", "As", "Ga", "Ga", "Ga", "Ga", "Ga", "Ga", "As", "As", "As", "As", "As", "As", "Al", "Al", "Al", "Al", "Al", "Al", "As", "As", "As", "As", "As", "As", "Ga", "Ga", "Ga", "Ga", "Ga", "Ga", "As", "As", "As", "As", "As", "As", "Al", "Al", "Al", "Al", "Al", "Al", "As", "As", "As", "As", "As", "As", "Ga", "Ga", "Ga", "Ga", "Ga", "Ga", "As", "As", "As", "As", "As", "As", "Hf", "Rh", "As", "Hf", "Rh", "Rh", "Hf", "Rh", "Rh", "Rh", "Rh", "Hf", "Hf", "Hf", "Hf", "Rh", "Rh", "Rh", "Rh", "Rh", "Rh", "Rh", "Rh", "Hf", "Hf", "Hf", "Hf", "Rh", "Rh", "Rh", "Rh", "Hf", "Hf", "Hf", "Hf", "Rh", "Rh", "Rh", "Rh", "Rh", "Rh", "Rh", "Rh", "Hf", "Hf", "Hf", "Hf", "Rh", "Rh", "Rh", "Rh", "Rh", "Rh", "Rh", "Rh"], "cartesian_positions_angstrom": [[-4.584, 13.801, -13.557], [-6.599, 9.794, -13.589], [-1.587, 7.79, -13.394], [-3.633, 3.711, -13.353], [-4.073, 8.958, -13.048], [-2.045, 12.941, -13.051], [0.985, 6.911, -13.064], [-1.262, 2.562, -12.996], [-6.844, 7.521, -12.241], [0.435, 4.458, -12.17], [-1.974, 5.401, -11.994], [-5.039, 11.605, -12.05], [-2.31, 10.655, -11.726], [-4.392, 6.556, -11.681], [0.26, 9.486, -11.588], [2.71, 8.259, -11.651], [-3.387, 13.458, -10.991], [-2.432, 8.08, -10.808], [-0.092, 7.157, -10.828], [0.605, 1.892, -10.835], [-4.844, 9.517, -10.739], [-1.919, 3.087, -10.662], [-0.24, 12.081, -10.616], [2.037, 5.846, -10.388], [-6.46, 7.775, -9.829], [-2.062, 5.827, -9.6], [1.669, 3.568, -9.525], [-3.994, 11.701, -9.39], [-0.359, 9.969, -8.963], [-2.933, 9.579, -8.856], [-4.245, 14.229, -8.656], [-0.498, 2.185, -8.587], [-4.233, 5.869, -8.595], [0.236, 5.979, -8.528], [-0.055, 11.914, -7.208], [0.053, 8.065, -7.197], [-3.904, 7.914, -7.161], [-0.064, 0.182, -7.093], [-0.018, 4.019, -7.004], [-4.001, 12.035, -7.019], [-1.992, 12.02, -5.658], [-5.99, 8.069, -5.772], [2.012, 4.014, -5.633], [1.984, 8.054, -5.667], [-2.074, 4.01, -5.69], [-1.937, 8.006, -5.696], [-2.007, 10.037, -4.256], [-6.022, 6.022, -4.256], [-6.022, 10.037, -4.256], [2.007, 6.022, -4.256], [2.007, 10.037, -4.256], [-2.007, 6.022, -4.256], [0.0, 10.037, -2.844], [-4.015, 6.022, -2.844], [-4.015, 10.037, -2.844], [-4.015, 14.051, -2.844], [0.0, 2.007, -2.844], [0.0, 6.022, -2.844], [0.0, 12.044, -1.422], [-4.015, 8.029, -1.422], [-4.015, 12.044, -1.422], [0.0, 0.0, -1.422], [0.0, 4.015, -1.422], [0.0, 8.029, -1.422], [-2.007, 12.044, 0.0], [-6.022, 8.029, 0.0], [2.007, 4.015, 0.0], [2.007, 8.029, 0.0], [-2.007, 4.015, 0.0], [-2.007, 8.029, 0.0], [-2.007, 10.037, 1.411], [-6.022, 6.022, 1.411], [-6.022, 10.037, 1.411], [2.007, 6.022, 1.411], [2.007, 10.037, 1.411], [-2.007, 6.022, 1.411], [0.0, 10.037, 2.822], [-4.015, 6.022, 2.822], [-4.015, 10.037, 2.822], [-4.015, 14.051, 2.822], [0.0, 2.007, 2.822], [0.0, 6.022, 2.822], [0.0, 12.044, 4.245], [-4.015, 8.029, 4.245], [-4.015, 12.044, 4.245], [0.0, 0.0, 4.245], [0.0, 4.015, 4.245], [0.0, 8.029, 4.245], [-1.994, 12.032, 5.686], [-6.02, 8.046, 5.678], [2.007, 4.006, 5.687], [2.01, 8.027, 5.676], [-2.02, 3.99, 5.684], [-2.01, 8.034, 5.668], [-2.066, 6.022, 7.045], [-5.977, 6.032, 7.054], [2.018, 6.023, 7.072], [-1.961, 10.021, 7.097], [-6.062, 10.038, 7.111], [1.999, 10.013, 7.109], [-0.049, 5.959, 8.392], [-4.009, 10.052, 8.456], [-3.959, 14.149, 8.462], [-4.026, 6.035, 8.553], [0.032, 9.932, 8.579], [-0.043, 1.957, 8.598], [-3.926, 12.121, 9.772], [-0.088, 4.037, 9.895], [0.044, 11.985, 9.904], [-3.986, 8.098, 9.947], [-0.042, 7.825, 9.955], [-7.996, 8.0, 10.085], [1.993, 4.385, 11.255], [-1.939, 12.108, 11.377], [-2.043, 7.986, 11.423], [1.92, 6.876, 11.416], [-2.056, 4.117, 11.519], [-5.877, 8.921, 11.542], [-4.155, 10.876, 12.541], [-4.04, 15.891, 12.548], [0.754, 9.369, 12.71], [-5.59, 6.549, 12.784], [-1.655, 10.003, 12.875], [-2.847, 6.1, 12.844], [-0.153, 4.99, 13.248], [-1.358, 2.569, 13.647], [1.151, 7.225, 13.694], [-4.112, 8.571, 13.772], [-2.415, 12.421, 13.888], [-3.748, 3.796, 14.111], [-4.728, 13.751, 14.108], [-6.818, 9.723, 14.155], [-1.556, 7.762, 14.334], [-4.683, 11.163, 15.074], [-6.676, 7.182, 15.083], [0.452, 9.345, 15.238], [-1.673, 5.22, 15.345], [-4.244, 6.125, 15.264], [0.977, 4.266, 15.435], [3.013, 8.356, 15.361], [-2.158, 10.237, 15.591], [-4.205, 8.714, 16.379], [-2.251, 12.755, 16.501], [0.909, 6.804, 16.419], [-1.234, 2.776, 16.414], [-1.441, 7.776, 16.949], [0.231, 11.574, 16.774], [-4.712, 13.622, 16.749], [-6.644, 9.697, 16.781], [-1.542, 10.103, 18.21], [-3.271, 5.97, 17.741], [3.65, 8.014, 17.933], [1.554, 4.023, 18.104], [-4.059, 10.981, 17.96], [-5.857, 7.026, 17.92], [1.09, 9.073, 18.032], [-0.813, 5.068, 18.029], [-3.354, 8.285, 19.033], [-1.072, 12.578, 19.089], [1.881, 6.451, 19.165], [-0.233, 2.334, 19.152], [-0.582, 7.319, 19.551], [-2.603, 3.315, 19.494], [-3.618, 13.313, 19.492], [-5.727, 9.257, 19.551], [-0.55, 9.86, 20.594], [-2.646, 5.815, 20.38], [-7.774, 7.773, 20.575], [-5.654, 11.774, 20.568], [-3.097, 10.846, 20.667], [-5.224, 6.797, 20.814], [1.837, 8.836, 20.92], [-0.162, 4.818, 20.92]]}, "structure_relaxed_in_r2scan": {"lattice_angstrom": [[4.015, 8.029, 0.0], [-8.029, 8.029, 0.0], [3.486, -1.408, 35.307]], "species": ["Hf", "Hf", "Hf", "Hf", "Rh", "Rh", "Rh", "Rh", "Rh", "Hf", "Rh", "Rh", "Hf", "Hf", "Rh", "Hf", "Al", "Rh", "Al", "Rh", "Al", "Al", "Rh", "Rh", "As", "Al", "Al", "Rh", "As", "As", "As", "As", "As", "As", "Ga", "Ga", "Ga", "Ga", "Ga", "Ga", "As", "As", "As", "As", "As", "As", "Al", "Al", "Al", "Al", "Al", "Al", "As", "As", "As", "As", "As", "As", "Ga", "Ga", "Ga", "Ga", "Ga", "Ga", "As", "As", "As", "As", "As", "As", "Al", "Al", "Al", "Al", "Al", "Al", "As", "As", "As", "As", "As", "As", "Ga", "Ga", "Ga", "Ga", "Ga", "Ga", "As", "As", "As", "As", "As", "As", "Al", "Al", "Al", "Al", "Al", "Al", "As", "As", "As", "As", "As", "As", "Ga", "Ga", "Ga", "Ga", "Ga", "Ga", "As", "As", "As", "As", "As", "As", "Hf", "Rh", "As", "Hf", "Rh", "Rh", "Hf", "Rh", "Rh", "Rh", "Rh", "Hf", "Hf", "Hf", "Hf", "Rh", "Rh", "Rh", "Rh", "Rh", "Rh", "Rh", "Rh", "Hf", "Hf", "Hf", "Hf", "Rh", "Rh", "Rh", "Rh", "Hf", "Hf", "Hf", "Hf", "Rh", "Rh", "Rh", "Rh", "Rh", "Rh", "Rh", "Rh", "Hf", "Hf", "Hf", "Hf", "Rh", "Rh", "Rh", "Rh", "Rh", "Rh", "Rh", "Rh"], "cartesian_positions_angstrom": [[-4.621, 13.722, -13.613], [-6.63, 9.755, -13.641], [-1.658, 7.703, -13.466], [-3.642, 3.707, -13.452], [-4.169, 8.872, -13.066], [-2.079, 12.933, -13.049], [0.928, 6.823, -13.217], [-1.243, 2.612, -13.139], [-6.85, 7.496, -12.253], [0.422, 4.449, -12.164], [-2.021, 5.362, -12.004], [-5.051, 11.561, -12.078], [-2.267, 10.591, -11.754], [-4.42, 6.469, -11.556], [0.264, 9.395, -12.06], [2.674, 8.184, -11.748], [-3.502, 13.427, -11.004], [-2.432, 8.034, -10.868], [-0.089, 7.2, -10.911], [0.496, 1.866, -10.876], [-4.838, 9.462, -10.752], [-1.939, 2.993, -10.783], [-0.191, 11.841, -10.586], [1.963, 5.814, -10.374], [-6.494, 7.784, -9.853], [-2.047, 5.827, -9.608], [1.622, 3.508, -9.541], [-4.05, 11.59, -9.426], [-0.406, 10.148, -8.649], [-2.848, 9.533, -8.882], [-4.233, 14.184, -8.689], [-0.541, 2.151, -8.579], [-4.222, 5.832, -8.565], [0.185, 5.983, -8.526], [-0.075, 11.972, -7.047], [0.073, 8.085, -7.2], [-3.874, 7.905, -7.204], [-0.001, 0.153, -7.114], [-0.024, 4.024, -7.029], [-4.014, 12.024, -7.071], [-2.055, 12.046, -5.613], [-5.953, 8.057, -5.755], [2.007, 4.012, -5.641], [2.019, 8.052, -5.677], [-2.047, 4.017, -5.647], [-1.927, 8.003, -5.684], [-2.007, 10.037, -4.256], [-6.022, 6.022, -4.256], [-6.022, 10.037, -4.256], [2.007, 6.022, -4.256], [2.007, 10.037, -4.256], [-2.007, 6.022, -4.256], [0.0, 10.037, -2.844], [-4.015, 6.022, -2.844], [-4.015, 10.037, -2.844], [-4.015, 14.051, -2.844], [0.0, 2.007, -2.844], [0.0, 6.022, -2.844], [0.0, 12.044, -1.422], [-4.015, 8.029, -1.422], [-4.015, 12.044, -1.422], [0.0, 0.0, -1.422], [0.0, 4.015, -1.422], [0.0, 8.029, -1.422], [-2.007, 12.044, 0.0], [-6.022, 8.029, 0.0], [2.007, 4.015, 0.0], [2.007, 8.029, 0.0], [-2.007, 4.015, 0.0], [-2.007, 8.029, 0.0], [-2.007, 10.037, 1.411], [-6.022, 6.022, 1.411], [-6.022, 10.037, 1.411], [2.007, 6.022, 1.411], [2.007, 10.037, 1.411], [-2.007, 6.022, 1.411], [0.0, 10.037, 2.822], [-4.015, 6.022, 2.822], [-4.015, 10.037, 2.822], [-4.015, 14.051, 2.822], [0.0, 2.007, 2.822], [0.0, 6.022, 2.822], [0.0, 12.044, 4.245], [-4.015, 8.029, 4.245], [-4.015, 12.044, 4.245], [0.0, 0.0, 4.245], [0.0, 4.015, 4.245], [0.0, 8.029, 4.245], [-1.995, 12.034, 5.672], [-6.017, 8.037, 5.67], [2.006, 4.006, 5.669], [2.008, 8.04, 5.663], [-2.019, 3.991, 5.671], [-2.007, 8.032, 5.66], [-2.066, 6.017, 7.047], [-5.97, 6.021, 7.063], [2.003, 6.027, 7.051], [-1.949, 10.024, 7.092], [-6.05, 10.038, 7.098], [2.007, 10.022, 7.113], [-0.047, 5.967, 8.387], [-4.0, 10.056, 8.435], [-3.977, 14.156, 8.436], [-4.017, 6.004, 8.553], [0.043, 9.935, 8.576], [-0.019, 1.974, 8.589], [-3.943, 12.134, 9.738], [-0.076, 4.049, 9.907], [0.06, 11.969, 9.966], [-3.992, 8.083, 9.923], [-0.047, 7.84, 9.957], [-8.017, 8.004, 10.056], [2.021, 4.451, 11.221], [-1.974, 12.213, 11.329], [-2.059, 7.983, 11.385], [1.93, 6.919, 11.374], [-1.997, 4.091, 11.555], [-5.858, 8.942, 11.55], [-4.171, 10.888, 12.49], [-3.991, 15.944, 12.489], [0.724, 9.453, 12.74], [-5.592, 6.552, 12.792], [-1.732, 9.998, 12.778], [-2.822, 6.112, 12.806], [-0.122, 5.063, 13.334], [-1.301, 2.605, 13.676], [1.224, 7.289, 13.659], [-4.049, 8.569, 13.725], [-2.366, 12.419, 13.869], [-3.738, 3.781, 14.158], [-4.717, 13.749, 14.071], [-6.775, 9.723, 14.185], [-1.509, 7.808, 14.333], [-4.613, 11.178, 15.034], [-6.664, 7.148, 15.103], [0.555, 9.355, 15.269], [-1.634, 5.252, 15.404], [-4.204, 6.142, 15.246], [1.01, 4.214, 15.459], [3.056, 8.362, 15.378], [-2.066, 10.257, 15.58], [-4.172, 8.706, 16.339], [-2.223, 12.781, 16.489], [0.88, 6.763, 16.384], [-1.194, 2.783, 16.444], [-1.442, 7.768, 16.952], [0.262, 11.564, 16.814], [-4.703, 13.615, 16.719], [-6.604, 9.668, 16.787], [-1.573, 10.124, 18.245], [-3.286, 5.96, 17.753], [3.607, 8.011, 17.912], [1.54, 4.026, 18.112], [-4.074, 10.976, 17.887], [-5.886, 7.028, 17.941], [1.045, 9.058, 18.047], [-0.842, 5.057, 18.077], [-3.381, 8.298, 19.039], [-1.121, 12.579, 19.12], [1.813, 6.443, 19.162], [-0.26, 2.345, 19.159], [-0.632, 7.319, 19.59], [-2.636, 3.288, 19.553], [-3.682, 13.267, 19.455], [-5.726, 9.281, 19.504], [-0.623, 9.843, 20.648], [-2.751, 5.804, 20.394], [-7.784, 7.768, 20.459], [-5.773, 11.795, 20.61], [-3.208, 10.827, 20.635], [-5.299, 6.788, 20.865], [1.787, 8.822, 20.946], [-0.3, 4.811, 20.969]]}}], "notes_on_the_results": {"notes": ["in cell 2 the two interfaces together are rich in the semiconductor's anions, as the search could choose among a face's endings and add atoms; a real contact with fewer to draw on could have another barrier", "in 1 of its 3 cells the two crystals have mixed, so the interface isn't abrupt: the barrier there is that of the mixed layer found, and not of the contact's own crystal and face, and the interface energy includes the heat of that reaction, as far as this thin cell and short search let it go", "the search could add or remove atoms at the chemical potentials given, as if from a reservoir, and the interface energy includes what that gained; had the two crystals been their only source, with pure elements left over or the alloy's proportions shifted, the same cells would give 1.22 J/m², or less if those elements reacted in turn", "along (001) this ordered alloy is a stack of pure planes, and the search tried only three of each face's four endings, so which parent compound's layer meets the contact, and a surplus of up to a plane, may come from that limit or from only a slight preference"]}, "run_times": ["structure search with the learned potential PET-MAD, 3 runs (173 to 194 atoms): 957 to 1,015 s each on 16 vCPUs (AMD EPYC).", "r²SCAN relaxation in our DFT code, 2 runs (173 to 190 atoms): 331 to 508 s each on 16 vCPUs (AMD EPYC).", "r²SCAN single point in our DFT code (190 atoms): 1,329 s on 60 vCPUs (Intel Xeon).", "r²SCAN relaxation in our DFT code (194 atoms): 196 s on 60 vCPUs (AMD EPYC).", "r²SCAN single point in our DFT code, 2 runs (173 to 194 atoms): 292 to 324 s each on 60 vCPUs (AMD EPYC, Intel Xeon)."]}